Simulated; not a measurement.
{"formula": "Rb2Cu2Si8O19", "space_group": "P2_1/m", "property": "effective masses", "method": {"name": "r²SCAN without spin–orbit coupling or phonons, as the bare bands' conductivity masses, averaged over each edge's carriers at 300 K", "program": "The DFT code and BoltzTraP2 26.3.1"}, "notes": ["A carrier's mass is the harmonic mean over directions.", "The distance to the next band is the least at one k-point, among the states within 0.1 eV of the edge.", "The moments are held in their order, which a real crystal may have lost at 300 K. Another order, even of nearly the same energy, can halve or double a heavy mass.", "Values are capped at 50 mₑ. A heavier mass is only rough, and the interpolation's noise can make it far too light.", "Coordinates of k are in the reciprocal axes of the conventional cell.", "The remaining notes are on the crystal's structure and ground state.", "r²SCAN can choose the wrong magnetic order, or give one to a crystal that really has none."], "caution": "Some of these results are doubtful; see the notes after them.", "values": {"electron_mass_mₑ": "over 50", "electron_masses_by_direction_mₑ": {"along a": "over 50", "along b": "over 50", "normal to the ab plane": "over 50"}, "electron_density_of_states_mass_mₑ": 23, "effective_density_of_conduction_states_at_300_K_per_cm3": 2.7e+21, "conduction_bottom_at": "zone-boundary point k = (0.5, 0, −0.5)", "distance_to_the_next_conduction_band_of_its_spin_eV": 0.0, "hole_mass_mₑ": "over 50", "hole_masses_by_direction_mₑ": {"along a": "over 50", "along b": "over 50", "normal to the ab plane": "over 50"}, "hole_density_of_states_mass_mₑ": 24, "effective_density_of_valence_states_at_300_K_per_cm3": 3e+21, "valence_top_at": "zone-boundary point k = (0, 0, 0.5)", "distance_to_the_next_valence_band_of_its_spin_eV": 0.0}, "structure": {"cell": {"a": 9.839, "b": 8.399, "c": 11.508, "beta": 95.43}, "sites": [["Rb", "2e", 0.0317, 0.25, 0.5607], ["Rb", "2e", 0.3991, 0.25, 0.0262], ["Cu", "4f", 0.3494, 0.0087, 0.5187], ["Si", "4f", 0.069, 0.0648, 0.8888], ["Si", "4f", 0.1555, 0.0683, 0.2849], ["Si", "4f", 0.3102, 0.5617, 0.7749], ["Si", "4f", 0.4223, 0.565, 0.2599], ["O", "2a", 0, 0, 0], ["O", "2e", 0.1098, 0.25, 0.9097], ["O", "2e", 0.1029, 0.25, 0.2591], ["O", "2e", 0.6194, 0.25, 0.7597], ["O", "2e", 0.6529, 0.25, 0.2209], ["O", "4f", 0.0345, 0.5485, 0.2271], ["O", "4f", 0.1849, 0.025, 0.4189], ["O", "4f", 0.2105, 0.5288, 0.8783], ["O", "4f", 0.2506, 0.0071, 0.6527], ["O", "4f", 0.2903, 0.0421, 0.2123], ["O", "4f", 0.4566, 0.0243, 0.8237], ["O", "4f", 0.47, 0.5207, 0.3938]], "relaxed_in": "r²SCAN", "starting_structure": "a measured one from the Crystallography Open Database"}, "ground_state": {"method": "r²SCAN", "program": "dft", "energy_above_hull_meV_per_atom": 1, "magnetic_order": "antiferromagnetic"}, "notes_on_the_results": {"notes": ["Electrons, whose edge lies at the zone-boundary point k = (0.5, 0, −0.5): 240 mₑ along a, 670 along b and 5200 normal to the ab plane, with a harmonic mean of 510. Their density-of-states mass, with all bands and valleys, is 22.7 mₑ. At the edge's own wavevector, the next band of its spin lies 0.01 eV higher. Among the states within 0.1 eV of the edge, that vertical distance falls to zero.", "The valence band comes within 0.02 eV of its top at the zone-boundary point k = (0.5, 0, −0.5) too.", "Holes, whose edge lies at the zone-boundary point k = (0, 0, 0.5): 150 mₑ along a, 1100 along b and 2400 normal to the ab plane, with a harmonic mean of 370. Their band comes within 0.02 eV of that edge at the zone-boundary point k = (0.5, 0, −0.5), where the gap counts as direct. Their density-of-states mass, with all bands and valleys, is 24.2 mₑ. Two bands of one spin meet at the edge, to within 5 meV.", "The gap of these bands, 2.20 eV, is well under HSE06's, 4.70, but HSE06 can overstate the gaps of such compounds, so either may be the nearer.", "The remaining notes are on the crystal's structure and ground state.", "Without a U, the gap in r²SCAN of a compound with moments on an open d shell can be several times too narrow."], "on_the_method": {"known_error": "We have no test on magnets or on bands as narrow as its electrons' and holes', whose masses depend strongly on the functional, and whose real carriers often hop as small polarons."}}, "run_times": {"this_property": ["r²SCAN single point with band energies, 6 runs (62 atoms, 48 k-points, spin-polarised): from 2.0 min (bands at 22 k-points) to 8.4 min (bands at 160 k-points) on 16 vCPUs (AMD EPYC), summing to 34 min.", "BoltzTraP2, band interpolation and Boltzmann transport (62 atoms, 16 bands, 22 irreducible k-points): 3 s on 4 vCPUs (AMD EPYC).", "Together these used 9.2 vCPU-hours."]}}